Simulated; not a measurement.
{"formula": "SrMgSi2P4", "space_group": "I-4", "property": "surface energy and band edges", "of": {"face": "(2 1 1)", "terminations": ["Mg, with Sr at 0.68 Å beneath it as cut", "P, with Si at 0.37 Å beneath it as cut"]}, "method": {"name": "r²SCAN on a slab, with HSE06 for the band edges that are marked so", "program": "dft", "known_error": "We haven't tested such a face's values against measurement."}, "notes": ["The cut breaks 6.3 Sr–P (2.96 to 3.53 Å), 4.7 Si–P (2.22 to 2.27 Å) and 3.1 Mg–P (2.69 Å) bonds per nm², for the two new faces together.", "The slab's two sides differ, so its energy and stress are their means, and any pair of numbers is in the order of the terminations.", "The slab is bare and stoichiometric. A learned potential (PET-OMat) chose its cut and starting positions, from which r²SCAN relaxed it, with its middle held. A reconstruction may have been missed.", "The remaining notes are on the crystal's structure and ground state.", "The gap in r²SCAN is typically 20 to 30% too narrow, by our tests."], "caution": "Some of these results are doubtful; see the notes after them.", "values": {"mean_surface_energy_J_per_m2": 0.7, "ionisation_energy_eV": null, "electron_affinity_eV": null, "mean_tensile_surface_stress_averaged_over_directions_N_per_m": 0.6, "outer_atoms_move_out_from_slab_middle_A": [{"Mg": -0.52}, {"P": 0.32}]}, "structure": {"cell": {"a": 6.425, "c": 8.398}, "sites": [["Sr", "2a", 0, 0, 0], ["Mg", "2c", 0, 0.5, 0.25], ["Si", "2b", 0, 0, 0.5], ["Si", "2d", 0, 0.5, 0.75], ["P", "8g", 0.1786, 0.229, 0.6436]], "relaxed_in": "r²SCAN", "starting_structure": "a calculated one from the Open Quantum Materials Database", "slab": {"atoms": 48, "thickness_A": 16.3, "surface_cell": {"a": 6.19, "b": 10.57, "gamma": 77.1}}}, "ground_state": {"method": "r²SCAN", "program": "dft", "energy_above_hull_meV_per_atom": 85, "magnetic_order": "none"}, "notes_on_the_results": {"notes": ["Once relaxed, the slab seems to have an electric field inside, which tilts its levels from one face to the other. So its levels are unreliable, and aren't given as values.", "Relaxing moves Mg atoms by up to 1.8 Å, so the values are of a face that has rearranged, and may no longer end as it was cut."]}, "run_times": {"this_property": ["The learned potential PET-OMat, first guess at the structure, which DFT may not use (8 atoms): 7 s on 4 vCPUs (Intel Xeon).", "The learned potential PET-OMat, screening and relaxations of candidate slabs, 4 runs (at most 128 atoms): from 48 s (1 face) to 4.7 min (13 faces) on 16 vCPUs, summing to 8.8 min.", "r²SCAN single point, 19 runs: from 9 s (32 atoms, 6 k-points, cell with vacuum) to 5.8 min (96 atoms, 27 k-points, cell with vacuum) on 16 vCPUs, summing to 15 min.", "r²SCAN single point, 9 runs: from 13 s (8 atoms, 80 k-points) to 36 s (32 atoms, 6 k-points, cell with vacuum) on 4 vCPUs (Intel Xeon), summing to 3.8 min.", "r²SCAN relaxation in a fixed cell, 8 runs (cell with vacuum): from 14 s (24 atoms, 9 k-points, 5 steps) to 58 s (40 atoms, 9 k-points, 8 steps) on 16 vCPUs, summing to 3.5 min.", "r²SCAN single point with band energies, 4 runs (cell with vacuum): from 33 s (48 atoms, 20 k-points, bands at 16 k-points) to 69 s (48 atoms, 12 k-points, bands at 16 k-points) on 16 vCPUs, summing to 3.4 min.", "r²SCAN single point with band energies (8 atoms, 4×4×4 k-mesh, bands at 1 k-point): 7 s on 4 vCPUs (Intel Xeon).", "HSE06 single point with band energies (8 atoms, 4×4×4 k-mesh, bands at 3 k-points): 12 s on 16 vCPUs (AMD EPYC).", "HSE06 single point, 3 runs (cell with vacuum): from 11 s (24 atoms, 4 k-points) to 1.7 min (32 atoms, 6 k-points) on 16 vCPUs, summing to 2.7 min.", "Together these used 9.2 vCPU-hours.", "These runs were for 6 cuts of its faces together."]}}